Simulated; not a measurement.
{"formula": "Mg6Zn2In", "space_group": "Immm", "property": "Bader charges", "method": {"name": "r²SCAN, with Bader's analysis of the density", "program": "our DFT code", "known_error": "In our tests on over 100 crystals, our DFT code's and VASP's mean charges of an element differed by 0.01 e in the median, and by about 0.3 e at most, in perchlorates, where our DFT code's match a calculation with all the electrons."}, "notes": ["Sites are numbered by element in the order of the structure's list, and are given only where an element's atoms differ by 0.05 e or more.", "A Bader charge is not an oxidation state: in a salt it's usually smaller, and in an alloy it also counts how the atoms share the space.", "Our own script averages the atoms' charges, and gives any maximum of the density on a bond between two like atoms of a non-metal or metalloid to those atoms.", "Electrons between the atoms, as in an electride, count as an atom's unless the density has a maximum there."], "values": {"mean_charges_e": {"Mg": 1.33, "Zn": -2.53, "In": -2.94}, "charges_of_unlike_sites_e": {"Mg1": 1.3, "Mg2": 1.31, "Mg3": 1.39, "Zn1": -2.35, "Zn2": -2.7, "In1": -2.02, "In2": -3.86}, "mean_basin_volumes_Å3": {"Mg": 9.4, "Zn": 38.8, "In": 53.0}}, "structure": {"cell": {"a": 8.555, "b": 8.979, "c": 9.754}, "sites": [["Mg", "8l", 0, 0.2081, 0.1744], ["Mg", "8m", 0.2954, 0, 0.2508], ["Mg", "8n", 0.3098, 0.2825, 0], ["Zn", "4e", 0.1527, 0, 0], ["Zn", "4i", 0, 0, 0.3737], ["In", "2b", 0, 0.5, 0.5], ["In", "2d", 0.5, 0, 0.5]], "relaxed_in": "r²SCAN", "starting_structure": "a calculated one from the Alexandria database"}, "ground_state": {"method": "r²SCAN", "program": "our DFT code", "energy_above_hull_meV_per_atom": 30, "magnetic_order": "none"}, "run_times": {"this_property": ["Our DFT code, r²SCAN single point with Bader charges (18 atoms, 256 k-points): 23 s on 16 vCPUs (AMD EPYC)."]}}